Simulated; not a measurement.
{"formula": "Fe2PaHfO8", "space_group": "I-4m2", "property": "magnetic ground state among collinear orders", "method": {"name": "r²SCAN+U (U = 2.5 eV on Fe)", "program": "dft", "known_error": "On oxides and halides with a U in our tests, it told rightly whether a magnet has a net moment or is an antiferromagnet in 158 of 184, missed measured ordered moments by 0.3 μB on average, and gave an order to 10 of 11 that really have none."}, "notes": ["The moments are spins alone, and a site's is that within a sphere whose radius is about 0.4 of its atom's shortest bond.", "A label such as Fe1 counts that element's sites, in the structure's order.", "The values with spin–orbit coupling rest on a further run, with no atom moved and the spins started along c. All the others leave it out.", "The polarisation is averaged over about 0.1 eV.", "Few compounds of Pa have been made, so a missing competing phase is likelier than usual."], "caution": "Some of these results are doubtful; see the notes after them.", "values": {"magnetic_order": "ferromagnetic", "kind_of_order_is_decided_in_this_method": true, "net_moment_μB_per_formula_unit": 9.0, "magnetisation_T": 0.69, "site_moments_μB": {"Fe1": 3.51, "Fe2": 3.61, "Pa": 0.06, "O1": 0.08, "O2": 0.08}, "spin_polarisation_at_fermi_level_percent": 100, "whole_band_gap_of_the_insulating_spin_eV": 2.84, "with_spin_orbit": {"sizes_of_spin_moments_μB": {"Fe": 3.57}, "net_spin_moment_μB_per_formula_unit": 9.0}, "without_it_on_the_same_k_points": {"sizes_of_spin_moments_μB": {"Fe": 3.56}, "net_spin_moment_μB_per_formula_unit": 9.0}, "list_of_orders": [{"order": "parallel spins", "energy_meV_per_magnetic_atom": 0}, {"order": "spins opposed in half of the Fe1–Fe2 pairs at 3.78 Å, none of the Fe2–Fe2 pairs at 5.83 Å and half of the Fe1–Fe2 pairs at 5.99 Å", "energy_meV_per_magnetic_atom": 28}, {"order": "spins opposed in half of the Fe1–Fe2 pairs at 3.78 Å, all of the Fe2–Fe2 pairs at 5.83 Å and half of the Fe1–Fe2 pairs at 5.99 Å", "energy_meV_per_magnetic_atom": 32}, {"order": "spins opposed in all of the Fe1–Fe2 pairs at 3.78 Å, none of the Fe2–Fe2 pairs at 5.83 Å and all of the Fe1–Fe2 pairs at 5.99 Å", "energy_meV_per_magnetic_atom": 44}]}, "structure": {"cell": {"a": 6.805, "c": 6.569}, "sites": [["Fe", "2a", 0, 0, 0], ["Fe", "2c", 0, 0.5, 0.25], ["Pa", "2b", 0, 0, 0.5], ["Hf", "2d", 0, 0.5, 0.75], ["O", "8i", 0.1935, 0, 0.1925], ["O", "8i", 0.3168, 0, 0.5447]], "relaxed_in": "r²SCAN+U (U = 2.5 eV on Fe)", "starting_structure": "a calculated one from the Alexandria database"}, "ground_state": {"method": "r²SCAN+U", "program": "dft", "energy_above_hull_meV_per_atom": 159}, "notes_on_the_results": {"notes": ["By their coarse meshes of k-points, the list's energies can be several meV off.", "This is the lowest state found from nine collinear starts. The list's distances and energies, per Fe, are from rougher runs with fewer k-points, on the structure relaxed from parallel spins. With the two compared states relaxed and with the full k-points, the best other state of short period (spins opposed in half of the Fe1–Fe2 pairs at 3.78 Å, all of Fe2–Fe2 at 5.83 Å and half of Fe1–Fe2 at 5.99 Å) lies 28 meV per Fe higher. An order that turns over less often, as with two layers up and two down, or unevenly, as with one spin in four, lies closer to parallel spins, at +24 meV per Fe with the full k-points, but isn't counted as the best other state. The list leaves out further states, from +35 up.", "The Fe ions lie on a symmetry axis and, by a rough count from the net moment, may have their d level partly filled, and no run started from a Jahn–Teller distortion that alternates from ion to ion. So r²SCAN+U could have missed a gap that needs such a distortion, or an order of the orbitals or charges.", "The electrons with a U may settle in several states, and this is the lowest that a search found in this cell.", "The ground state's Fermi level lies about 0.3 eV below a gap of about 2.0 eV, with 1 hole between them for every 12 atoms. It is a half-metal, with its gap in the minority spin.", "The crystal comes out as a metal with its U, which suits insulators: a U favours moments, and an order of charges or orbitals that would open a gap can be missed."]}}